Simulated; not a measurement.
{"formula": "CuMg2V2O8", "space_group": "P2_1/c", "property": "phonon spectrum", "method": {"name": "harmonic phonons by finite displacements in r²SCAN", "program": "The DFT code for the forces and phonopy 4.13 for the interpolation, with our own scripts for the force constants and sums", "known_error": "In our tests of r²SCAN on magnetic insulators, mostly with a U, the highest optical frequency at Γ, without any longitudinal shift, was typically 1% from the measured one and at worst 35% (17 crystals), and the entropy, which lacks the spins' part, up to 22% too low (4)."}, "notes": ["The force constants are from frozen waves at 8 distinct wavevectors, on a superlattice that is at least 12 Å across.", "The LO–TO splitting is from Born charges and ε∞ found by perturbation theory with PBEsol+U, on the crystal as relaxed in PBEsol+U, with a U of 7 eV on Cu and 2.4 eV on V, so the longitudinal modes and the highest frequency are less sure than the rest.", "The optical frequencies at Γ are without the shift of the longitudinal modes.", "The sums over the modes are given whether or not the crystal survives to each temperature, and leave out anharmonicity, thermal expansion and the spins' part.", "An instability between the calculated wavevectors could be missed, as could a weak one to a uniform strain.", "The Debye temperature is that of a Debye spectrum with the same mean frequency, and can lie far from the usual one, which rests on the sound waves.", "The dispersion's lines are in the reciprocal axes of the conventional cell, and run from Γ up to the wave that doubles the primitive cell. A point with * is interpolated, which is least sure for the lowest branches, and can make a real mode imaginary. At ζ = 0 the longitudinal modes have their shift for that direction.", "Wavevectors q are in the reciprocal axes of the conventional cell.", "The remaining notes are on the crystal's structure and ground state.", "r²SCAN can choose the wrong magnetic order, or give one to a crystal that really has none."], "caution": "The crystal's structure or ground state is in some doubt; see the notes after the results.", "values": {"has_imaginary_modes": false, "highest_frequency_cm-1": 973, "optical_frequencies_at_gamma_cm-1": [117, 129, 132, 142, 151, 155, 167, 172, 177, 190, 194, 194, 202, 205, 209, 221, 224, 230, 230, 244, 249, 251, 262, 264, 277, 282, 288, 292, 305, 308, 313, 319, 326, 330, 332, 346, 351, 361, 370, 371, 374, 381, 388, 389, 401, 411, 413, 413, 428, 435, 447, 450, 458, 476, 478, 487, 489, 494, 496, 651, 653, 663, 715, 794, 802, 809, 813, 841, 848, 867, 867, 901, 910, 913, 931], "highest_longitudinal_frequency_at_gamma_cm-1": 973, "frequencies_at_zone_boundary_cm-1": {"q = (0, 1/2, 0)": [75, 75, 84, 84, 122, 122, 137, 137, 159, 159, 163, 163, 187, 187, 193, 193, 207, 207, 218, 218, 236, 236, 244, 244, 271, 271, 280, 280, 284, 284, 298, 298, 311, 311, 320, 320, 344, 344, 353, 353, 363, 363, 369, 369, 386, 386, 396, 396, 400, 400, 433, 433, 444, 444, 458, 458, 477, 477, 484, 484, 495, 495, 660, 660, 729, 729, 799, 799, 813, 813, 858, 858, 863, 863, 903, 903, 945, 945], "q = (1/2, 0, 0)": [90, 92, 110, 118, 123, 137, 145, 153, 153, 164, 165, 179, 181, 185, 188, 197, 200, 218, 218, 224, 224, 225, 251, 252, 255, 256, 262, 264, 272, 292, 295, 301, 311, 321, 326, 334, 338, 345, 354, 361, 363, 368, 381, 382, 392, 392, 397, 416, 417, 421, 422, 428, 434, 446, 452, 455, 474, 484, 491, 496, 500, 500, 644, 645, 686, 705, 793, 797, 804, 809, 849, 853, 855, 903, 911, 918, 924, 950], "q = (1/2, 1/2, 0)": [96, 96, 118, 118, 122, 122, 140, 140, 157, 157, 174, 174, 178, 178, 196, 196, 211, 211, 223, 223, 237, 237, 245, 245, 252, 252, 270, 270, 291, 291, 298, 298, 309, 309, 318, 318, 350, 350, 357, 357, 363, 363, 371, 371, 384, 384, 399, 399, 414, 414, 440, 440, 444, 444, 456, 456, 485, 485, 491, 491, 508, 508, 667, 667, 677, 677, 796, 796, 802, 802, 843, 843, 882, 882, 908, 908, 944, 944], "q = (1/2, 0, 1/2)": [97, 97, 117, 117, 133, 133, 145, 145, 162, 162, 175, 175, 187, 187, 195, 195, 212, 212, 236, 236, 241, 241, 257, 257, 262, 262, 272, 272, 288, 288, 311, 311, 313, 313, 332, 332, 342, 342, 343, 343, 348, 348, 362, 362, 390, 390, 396, 396, 398, 398, 421, 421, 442, 442, 468, 468, 476, 476, 483, 483, 495, 495, 648, 648, 687, 687, 780, 780, 838, 838, 849, 849, 884, 884, 905, 905, 945, 945], "q = (0, 1/2, 1/2)": [100, 100, 121, 121, 126, 126, 145, 145, 152, 152, 171, 171, 191, 191, 194, 194, 214, 214, 223, 223, 232, 232, 247, 247, 272, 272, 280, 280, 304, 304, 311, 311, 314, 314, 324, 324, 338, 338, 347, 347, 361, 361, 369, 369, 385, 385, 388, 388, 404, 404, 414, 414, 441, 441, 465, 465, 483, 483, 484, 484, 495, 495, 660, 660, 674, 674, 812, 812, 812, 812, 862, 862, 867, 867, 909, 909, 945, 945], "q = (1/2, 1/2, 1/2)": [101, 101, 127, 127, 131, 131, 137, 137, 155, 155, 167, 167, 183, 183, 204, 204, 207, 207, 234, 234, 244, 244, 247, 247, 274, 274, 282, 282, 296, 296, 308, 308, 320, 320, 329, 329, 329, 329, 339, 339, 355, 355, 359, 359, 374, 374, 382, 382, 416, 416, 417, 417, 447, 447, 472, 472, 482, 482, 483, 483, 497, 497, 663, 663, 669, 669, 785, 785, 839, 839, 849, 849, 872, 872, 909, 909, 946, 946], "q = (0, 0, 1/2)": [103, 103, 114, 114, 122, 122, 147, 147, 159, 159, 174, 174, 188, 188, 197, 197, 215, 215, 223, 223, 233, 233, 258, 258, 259, 259, 288, 288, 292, 292, 299, 299, 309, 309, 336, 336, 346, 346, 351, 351, 360, 360, 369, 369, 385, 385, 394, 394, 405, 405, 417, 417, 438, 438, 462, 462, 474, 474, 482, 482, 498, 498, 659, 659, 670, 670, 807, 807, 817, 817, 863, 863, 871, 871, 908, 908, 945, 945]}, "dispersion_cm-1": {"(ζ, 0, 0)": {"ζ = 0": [0, 0, 0, 117, 129, 133, 142, 151, 155, 167, 172, 178, 190, 194, 196, 203, 205, 209, 221, 224, 229, 231, 244, 249, 251, 262, 265, 277, 288, 288, 292, 305, 313, 316, 319, 326, 332, 342, 350, 351, 361, 370, 371, 381, 388, 389, 401, 411, 413, 413, 416, 427, 447, 450, 450, 462, 476, 478, 487, 489, 495, 498, 651, 653, 715, 724, 794, 803, 809, 813, 841, 848, 867, 901, 910, 913, 916, 949], "ζ = 1/4*": [53, 55, 94, 117, 130, 144, 147, 151, 160, 160, 173, 175, 182, 191, 191, 198, 200, 209, 215, 222, 228, 230, 235, 252, 256, 260, 262, 277, 278, 286, 297, 307, 311, 317, 321, 328, 337, 341, 348, 361, 368, 368, 379, 387, 390, 393, 402, 406, 414, 418, 418, 423, 439, 445, 454, 456, 474, 481, 490, 494, 497, 499, 647, 649, 702, 714, 793, 801, 803, 810, 846, 851, 862, 902, 910, 916, 920, 950], "ζ = 1/2": [90, 92, 110, 118, 123, 137, 145, 153, 153, 164, 165, 179, 181, 185, 188, 197, 200, 218, 218, 224, 224, 225, 251, 252, 255, 256, 262, 264, 272, 292, 295, 301, 311, 321, 326, 334, 338, 345, 354, 361, 363, 368, 381, 382, 392, 392, 397, 416, 417, 421, 422, 428, 434, 446, 452, 455, 474, 484, 491, 496, 500, 500, 644, 645, 686, 705, 793, 797, 804, 809, 849, 853, 855, 903, 911, 918, 924, 950]}, "(0, ζ, 0)": {"ζ = 0": [0, 0, 0, 118, 129, 133, 142, 151, 155, 169, 172, 177, 190, 194, 194, 202, 205, 209, 221, 224, 230, 233, 244, 249, 251, 262, 265, 277, 282, 288, 292, 306, 308, 313, 319, 326, 330, 335, 346, 351, 361, 370, 374, 381, 386, 389, 392, 401, 413, 413, 423, 435, 439, 447, 450, 458, 476, 478, 487, 489, 494, 496, 651, 663, 715, 740, 794, 802, 813, 815, 848, 862, 867, 867, 901, 913, 931, 953], "ζ = 1/4*": [39, 44, 74, 105, 120, 125, 129, 151, 154, 166, 169, 183, 187, 189, 195, 196, 199, 209, 224, 226, 232, 232, 243, 247, 260, 262, 275, 280, 281, 288, 294, 296, 306, 315, 323, 328, 331, 337, 351, 357, 362, 366, 367, 375, 388, 388, 394, 400, 404, 406, 429, 437, 440, 445, 453, 459, 475, 480, 484, 491, 492, 495, 654, 662, 719, 737, 795, 801, 813, 814, 851, 862, 865, 866, 901, 908, 936, 950], "ζ = 1/2": [75, 75, 84, 84, 122, 122, 137, 137, 159, 159, 163, 163, 187, 187, 193, 193, 207, 207, 218, 218, 236, 236, 244, 244, 271, 271, 280, 280, 284, 284, 298, 298, 311, 311, 320, 320, 344, 344, 353, 353, 363, 363, 369, 369, 386, 386, 396, 396, 400, 400, 433, 433, 444, 444, 458, 458, 477, 477, 484, 484, 495, 495, 660, 660, 729, 729, 799, 799, 813, 813, 858, 858, 863, 863, 903, 903, 945, 945]}, "(0, 0, ζ)": {"ζ = 0": [0, 0, 0, 117, 132, 133, 142, 151, 155, 167, 172, 180, 190, 194, 199, 202, 205, 209, 221, 224, 229, 244, 244, 249, 251, 265, 266, 277, 282, 288, 292, 305, 313, 317, 319, 326, 332, 338, 351, 361, 370, 371, 373, 375, 381, 388, 390, 401, 411, 413, 413, 427, 435, 447, 450, 473, 476, 478, 487, 489, 495, 495, 651, 653, 675, 715, 794, 809, 813, 841, 848, 861, 867, 874, 901, 910, 913, 973], "ζ = 1/4*": [59, 61, 81, 114, 132, 141, 143, 147, 157, 167, 176, 179, 183, 192, 200, 201, 208, 209, 213, 229, 230, 245, 247, 247, 264, 264, 270, 280, 282, 286, 296, 308, 310, 314, 323, 335, 339, 348, 355, 359, 366, 367, 372, 377, 377, 385, 387, 393, 405, 414, 417, 427, 434, 438, 458, 469, 475, 478, 479, 487, 496, 498, 651, 655, 672, 698, 798, 803, 815, 835, 855, 864, 868, 873, 903, 911, 924, 964], "ζ = 1/2": [103, 103, 114, 114, 122, 122, 147, 147, 159, 159, 174, 174, 188, 188, 197, 197, 215, 215, 223, 223, 233, 233, 258, 258, 259, 259, 288, 288, 292, 292, 299, 299, 309, 309, 336, 336, 346, 346, 351, 351, 360, 360, 369, 369, 385, 385, 394, 394, 405, 405, 417, 417, 438, 438, 462, 462, 474, 474, 482, 482, 498, 498, 659, 659, 670, 670, 807, 807, 817, 817, 863, 863, 871, 871, 908, 908, 945, 945]}}, "density_of_states": {"bin_width_cm-1": 50, "percent_of_modes": [0, 2, 7, 10, 10, 9, 10, 12, 8, 10, 1, 0, 0, 4, 1, 2, 4, 4, 5, 0]}, "mean_frequency_cm-1": 405, "mean_frequency_by_element_cm-1": {"Cu": 201, "Mg": 310, "V": 412, "O": 453}, "debye_temperature_of_the_mean_frequency_K": 778, "widest_gap_cm-1": 130, "branch_groups": [{"branches": 62, "range_cm-1": [0, 514], "kinetic_energy_percent": {"O": 58, "Mg": 19, "V": 13}}, {"branches": 4, "range_cm-1": [644, 740], "kinetic_energy_percent": {"O": 72, "V": 26}}, {"branches": 12, "range_cm-1": [779, 973], "kinetic_energy_percent": {"O": 77, "V": 23}}], "zero_point_energy_meV_per_atom": 75.4, "vibrational_free_energy_meV_per_atom": {"50 K": 75, "100 K": 74, "200 K": 67, "298 K": 53, "600 K": -24, "1000 K": -180}, "vibrational_entropy_J_per_K_mol_atoms": {"50 K": 0.6, "100 K": 3.3, "200 K": 10.4, "298 K": 16.8, "600 K": 31.3, "1000 K": 43.2}, "isochoric_heat_capacity_J_per_K_mol_atoms": {"50 K": 1.8, "100 K": 6.5, "200 K": 14.1, "298 K": 18.1, "600 K": 22.6, "1000 K": 24.0}, "isochoric_specific_heat_at_298_K_J_per_g_K": 0.688, "mean_on_site_force_constant_N_per_m": {"Cu": 199, "Mg": 154, "V": 761, "O": 247}, "rms_displacement_along_one_axis_at_298_K_Å": {"Cu": 0.078, "Mg": 0.077, "V": 0.064, "O": 0.083}, "rms_displacement_along_one_axis_at_0_K_Å": {"Cu": 0.041, "Mg": 0.051, "V": 0.037, "O": 0.056}, "rms_displacement_by_axis_at_298_K_Å": {"Cu": {"a": 0.075, "b": 0.062, "c": 0.081}, "Mg": {"a": 0.076, "b": 0.078, "c": 0.073}, "V": {"a": 0.062, "b": 0.062, "c": 0.069}, "O": {"a": 0.081, "b": 0.08, "c": 0.084}}}, "structure": {"cell": {"a": 6.388, "b": 8.12, "c": 6.162, "beta": 115.99}, "sites": [["Cu", "2a", 0, 0, 0], ["Mg", "4e", 0.2709, 0.2492, 0.3836], ["V", "4e", 0.2425, 0.6248, 0.1375], ["O", "4e", 0.0059, 0.2385, 0.0019], ["O", "4e", 0.225, 0.5025, 0.3571], ["O", "4e", 0.2461, 0.5029, 0.923], ["O", "4e", 0.4999, 0.2295, 0.2402]], "relaxed_in": "r²SCAN", "starting_structure": "a calculated one from the Materials Project"}, "ground_state": {"method": "r²SCAN", "program": "dft", "energy_above_hull_meV_per_atom": 8, "magnetic_order": "ferromagnetic", "kind_of_order_is_decided_in_this_method": false}, "notes_on_the_results": {"notes": ["The zone's boundary is listed only where a wave doubles the cell. The softest mode there has 31% of its kinetic energy on O, 30% on Cu, 25% on V and 14% on Mg. Cu moves furthest.", "The forces are those of its calculated ferromagnetic order at 0 K.", "The remaining notes are on the crystal's structure and ground state.", "The magnetic order is undecided, since the lowest states are too close to rank with confidence.", "Without a U, the gap in r²SCAN of a compound with moments on an open d shell can be several times too narrow."]}, "run_times": {"this_property": ["r²SCAN single point, 186 runs (spin-polarised): from 30 s (26 atoms, 96 k-points) to 5.0 min (52 atoms, 48 k-points) on 16 vCPUs, summing to 5.1 h.", "PBEsol+U single point, 2 runs (26 atoms, 45 k-points, spin-polarised): 22 to 25 s each on 4 vCPUs (AMD EPYC).", "PBEsol+U single point (26 atoms, 144 k-points, spin-polarised): 21 s on 16 vCPUs (AMD EPYC).", "PBEsol+U search for the lowest filling of the orbitals (26 atoms, 12 k-points, spin-polarised, light settings): 32 s on 4 vCPUs (AMD EPYC).", "PBEsol+U relaxation (26 atoms, 45 k-points, spin-polarised, 6 steps): 20 s on 16 vCPUs (AMD EPYC).", "PBEsol+U single point with band energies, 3 runs (26 atoms, 144 k-points, spin-polarised): from 22 s (bands at 20 k-points) to 41 s (bands at 88 k-points) on 16 vCPUs (AMD EPYC), summing to 88 s.", "PBEsol+U DFPT permittivity and Born charges with their ground state (26 atoms, 60 k-points, 96-point k-mesh for the field's response in a reduced basis, spin-polarised): 5.2 min on 16 vCPUs (AMD EPYC).", "phonopy, phonon spectrum and thermal properties from given force constants (26 atoms): 23 s on 4 vCPUs (Intel Xeon).", "phonopy, phonon density of states from given force constants (26 atoms): 7 s on 4 vCPUs (Intel Xeon).", "phonopy, phonon dispersion from given force constants (26 atoms): 2 s on 4 vCPUs (Intel Xeon).", "Together these used 84 vCPU-hours."]}}